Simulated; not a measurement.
{"formula": "Zr2Au", "space_group": "I4/mmm", "property": "barrier to an atom's migration", "of": {"atom": "Zr", "mechanism": "vacancy", "path": "the easiest that leads in all three directions"}, "method": {"name": "r²SCAN in a supercell, on paths from nudged elastic bands in the learned potential PET-MAD", "program": "The DFT code, with UPET 0.3.1 and ASE 3.30 for the paths", "known_error": "For vacancies in eight pure metals in our tests, plain r²SCAN missed measured barriers by 0.12 eV on average."}, "notes": ["The barrier is the least energy, above the lowest form of one isolated vacancy, at which the hops that were found join into one network in three directions. The energy to make the vacancy, its binding to other defects, and zero-point motion are left out.", "The supercell has 54 atoms and repeats every 9.9 Å, with the crystal's lattice held. The vacancy is neutral, since the crystal is a metal.", "The potential's own figures come from structures that the learned potential PET-MAD relaxed and DFT didn't. The potential was trained on r²SCAN.", "Only hops between Zr's own sites were tried, though in an alloy a path through another element's may be lower.", "The search follows a limited number of forms and hops, and can miss a lower path.", "Fixed settings of the search for hops, unless a run says otherwise: BFGS relaxes the defect's forms to 0.015 eV/Å or for 150 steps, whichever comes first. Each hop is first relaxed halfway along, in up to 5 of the roomiest ways past the atoms in between. Only hops that may bear on a barrier, and a few more, get a band, by one of those ways. Another way gets one only if its middle lies below that band's top, so a lower way can be missed. A band starts with 5 to 9 images between its ends, and has springs of 1 eV/Å² and the improved tangent. FIRE moves it to 0.3 eV/Å or for 25 steps, and then, with its top image climbing and looser limits for the others, to 0.04 eV/Å or for 80 steps. A band that passes a resting place is split there. A top image that hasn't settled is then moved on its own, by BFGS. A hop is given up if its ends relax to other places, if over 0.12 eV/Å is left on its top image, or if an atom jumps over 2.2 Å between images. In a larger cell BFGS relaxes each form and saddle to 0.01 eV/Å or for 110 steps, with a saddle kept from moving along its unstable mode, or along its band if none is found. It counts as lost there if its fastest atom's distance to one of its 4 nearest neighbours changes by over 0.3 Å. Any band still running 120 minutes into the search is stopped, and so is any relaxation at 180 minutes.", "Fixed settings of the denser bands in PET-MAD: up to 12 hops that still have no saddle, and may decide the easiest path or the barrier that was asked for, get such bands from two starts, and keep the lower. Those have 7 to 35 images between their ends, whatever number the run has set, and springs of 5 eV/Å². FIRE moves them whole for up to 250 steps, and only then do their top images climb, by BFGS. They are given up 220 minutes into the search, and in this potential the search's other two limits on time are 180 minutes longer than usual.", "Fixed settings of DFT's correction of a hop: it takes up to 10 quasi-Newton steps, which start from the potential's force constants and move no atom over 0.2 Å. They end once the next is predicted to change the energy by under 0.02 eV, or 0.06 after the last that is allowed, and that change is added. A saddle whose first forces reach 0.15 eV/Å (rms) is also tested by a step off it, if any step is left.", "The values leave out spin–orbit coupling."], "caution": "Some of these results are doubtful; see the notes after them.", "structure": {"cell": {"a": 3.297, "c": 11.667}, "sites": [["Zr", "4e", 0, 0, 0.3402], ["Au", "2a", 0, 0, 0]], "relaxed_in": "r²SCAN", "starting_structure": "a measured one from the Crystallography Open Database"}, "values": {"barrier_in_all_three_directions_eV": 0.96, "hops_calculated_in_DFT": [{"between": "two Zr sites", "length_Å": 3.14, "saddle_above_the_lowest_form_eV": 0.9}, {"between": "two Zr sites", "length_Å": 3.73, "direction": "along c", "saddle_above_the_lowest_form_eV": 0.96}], "neighbours_of_the_moving_atom": {"at_the_limiting_saddle": "4 Au at 2.77 Å and 16 Zr at 3.76 to 4.40 Å", "nearest_other_atom_there": "Zr at 5.17 Å", "nearest_Au_there_had_they_not_moved": "2.33 Å", "nearest_Au_when_it_is_on_its_lattice_site": "4 at 2.99 Å"}, "by_the_learned_potential_alone": {"barrier_in_all_three_directions_without_size_correction_eV": 1.29, "energies_along_the_limiting_hop_without_size_correction_eV": [0.02, 0.04, 0.05, 0.03, 0.01, 0.28, 1.29, 0.66, 0.1, 0.07, 0.02], "limiting_hop_bows_by_Å": 0.0}}, "ground_state": {"method": "r²SCAN", "program": "dft", "energy_above_hull_meV_per_atom": 0, "magnetic_order": "none"}, "notes_on_the_results": {"notes": ["In PET-MAD the perfect supercell is slightly unstable: relaxed from small random shifts, its atoms end up to 0.20 Å from their sites, and its energy falls by 1.2 meV per atom, or 0.06 eV in all. The hops are those of the distorted supercell, with one of each kind standing for the rest, though sites that should be alike differ by 0.02 eV.", "The barrier isn't corrected for the strain between the defect and its periodic copies, which is often worth 0.1 eV. The potential's correction, from a cell of 216 atoms (18.2 Å), wasn't applied, since the potential misses r²SCAN's energy for a form or saddle here by over 0.2 eV. With the larger cell's energies, the potential's own barrier would go from 1.29 to 1.24 eV. No elastic band was run there, and its forms and saddles were only relaxed again, so one of them may have turned into another.", "In the potential, and before any correction for the cell's size, the limiting hop has a resting place on the way, 1.28 eV below the saddle.", "On the potential's vacancy and saddle, r²SCAN found forces of 0.19 eV/Å (rms). Relaxing them in r²SCAN moved atoms by up to 0.14 Å. That took 1 step for the vacancy and 1 step for the saddle.", "Of 5 candidate hops, the potential has a finished band for 3. With no correction for the cell's size, it has the limiting hop's top at 1.29 eV. The lowest hop that this calculation left to the potential is one of 3.30 Å along a, with its top at 0.67 eV. Those with no finished band include one of 4.66 Å along ⟨110⟩, whose roughly relaxed middle lies at 4.25 eV.", "The easiest path, which crosses the crystal in the ab plane, takes 0.72 eV, by a calculation that rests partly on structures which only the potential relaxed.", "In the supercell the potential has 0.67 eV for the saddle that limits its own easiest path, and on the same structures, with no atom moved, a second potential, PET-OMat, has 0.68 eV.", "The remaining notes are on the crystal's structure and ground state.", "Learned potentials relaxed some other structures of this formula and put them higher, and DFT didn't calculate them, so one may still be lower."]}, "run_times": {"this_property": ["The learned potential PET-MAD, relaxations and nudged elastic bands for a vacancy's hops, then single points of the smaller cell in PET-OMat (53 atoms, at least 3 paths, minima and saddles relaxed again with 215 atoms): 4.6 min on 16 vCPUs (AMD EPYC).", "The learned potential PET-MAD, finite-difference Hessian to precondition DFT's steps, 3 runs (53 atoms): 40 to 66 s each on 4 vCPUs (AMD EPYC), summing to 2.5 min.", "r²SCAN single point, 8 runs (53 atoms, 54 k-points): 65 s to 2.6 min each on 16 vCPUs (AMD EPYC), summing to 15 min.", "Together these used 5.5 vCPU-hours."]}}